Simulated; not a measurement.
{"formula": "C6H14Cl4N4", "space_group": "Pnnm", "property": "effective masses", "method": {"name": "r²SCAN+rVV10 without spin–orbit coupling or phonons, as the bare bands' conductivity masses, averaged over each edge's carriers at 300 K", "program": "The DFT code and BoltzTraP2 26.3.1"}, "notes": ["A carrier's mass is the harmonic mean over directions.", "The distance to the next band is the least at one k-point, among the states within 0.1 eV of the edge.", "Coordinates of k are in the reciprocal axes of the conventional cell.", "The remaining notes are on the crystal's structure and ground state.", "In a crystal of molecules, the gap in r²SCAN+rVV10 was typically 35 to 45% narrower than by G₀W₀ in our tests."], "caution": "Some of these results are doubtful; see the notes after them.", "structure": {"cell": {"a": 7.956, "b": 9.686, "c": 7.27}, "sites": [["C", "4e", 0, 0, 0.1893], ["C", "8h", 0.1366, 0.0536, 0.0954], ["H", "4e", 0, 0, 0.3381], ["H", "8h", 0.1217, 0.6389, 0.3646], ["H", "8h", 0.1896, 0.5281, 0.1977], ["H", "8h", 0.23, 0.1884, 0.2854], ["N", "8h", 0.2267, 0.6055, 0.2928], ["Cl", "4g", 0.1706, 0.384, 0], ["Cl", "4g", 0.3961, 0.8013, 0]], "relaxed_in": "r²SCAN+rVV10", "starting_structure": "a measured one from the Crystallography Open Database"}, "values": {"electron_mass_mₑ": 13, "electron_masses_by_direction_mₑ": {"along c": 7.2, "along b": 17, "along a": 26}, "electron_density_of_states_mass_mₑ": 16, "effective_density_of_conduction_states_at_300_K_per_cm3": 1.6e+21, "conduction_bottom_at": "near k = (0, 0.33, 0)", "distance_to_the_next_conduction_band_eV": 0.0, "hole_mass_mₑ": 9.0, "hole_masses_by_direction_mₑ": {"along a": 5.4, "along b": 11, "along c": 17}, "hole_density_of_states_mass_mₑ": 17, "effective_density_of_valence_states_at_300_K_per_cm3": 1.8e+21, "valence_top_at": "zone-boundary point k = (0, 0.5, 0.5)", "distance_to_the_next_valence_band_eV": 0.0}, "ground_state": {"method": "r²SCAN+rVV10", "program": "dft", "energy_above_hull_meV_per_atom": 131, "magnetic_order": "none"}, "notes_on_the_results": {"notes": ["Two bands meet at the valence top, to within 5 meV.", "HSE06 puts the valence top at zone-boundary point k = (0.5, 0.5, 0), so the holes' masses may differ from these."], "on_the_method": {"known_error": "We have no test on crystals of molecules or on bands as narrow as its electrons' and holes', whose masses depend strongly on the functional, and whose real carriers often hop as small polarons."}}, "run_times": {"this_property": ["r²SCAN+rVV10 single point with band energies, 6 runs (56 atoms, 24 k-points): from 7 s (bands at 2 k-points) to 50 s (bands at 320 k-points) on 16 vCPUs (AMD EPYC), summing to 3.1 min.", "BoltzTraP2, band interpolation and Boltzmann transport (56 atoms, 12 bands, 333 irreducible k-points): 5 s on 4 vCPUs (AMD EPYC).", "Together these used 49 vCPU-minutes."]}}